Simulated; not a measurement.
{"formula": "PtNb8S20", "space_group": "C2/m", "property": "one free layer's structure and bands, and the energy to peel it off the crystal", "method": {"name": "r²SCAN+rVV10", "program": "dft", "known_error": "Layers with moments or a Hubbard U are all but untested against measurement, and in our tests of r²SCAN+rVV10 on others its exfoliation energies lay within the wide scatter of measurements for three crystals and 35% under the one measurement for a fourth, and of gapless layers only graphene has been compared, whose work function it put 0.3 eV too low."}, "notes": ["The layer's values leave out spin–orbit coupling.", "The free layer keeps the order of spins that it has within the crystal, and no other was tried.", "r²SCAN can give a metal moments that the real one lacks, so the layer's may be false, and so may the bands that it has with them.", "The shortest contact between the crystal's layers is S–S.", "The layer was relaxed with about 14 Å of vacuum between its images, keeping its symmetry, and wasn't tested for distortions or unstable vibrations. Its cell is converged to about 0.3% by its stress, with any steps made between relaxations in fixed cells.", "The space group and the ground state are the bulk crystal's, as are the sizes of the errors in the later notes, though their warnings about the method hold for the layer too."], "caution": "The crystal's structure or ground state is in some doubt; see the notes after the results.", "structure": {"free_layer": {"layer_group_in_its_standard_setting": "c2/m11", "cell": {"a": 3.333, "b": 23.097, "gamma": 94.14}, "columns": ["element", "x", "y", "height_Å", "moment_within_its_sphere_μB"], "atoms": [["Pt", 0.0, 0.0, 0.0, 0.0], ["Nb", 0.3226, 0.6452, -2.209, -0.06], ["Nb", 0.7423, 0.4846, -1.832, 0.01], ["Nb", 0.884, 0.7679, -1.453, -0.33], ["Nb", 0.4445, 0.889, -0.69, -0.31], ["Nb", 0.5555, 0.111, 0.69, 0.31], ["Nb", 0.116, 0.2321, 1.453, 0.33], ["Nb", 0.2577, 0.5154, 1.832, -0.01], ["Nb", 0.6774, 0.3548, 2.209, 0.06], ["S", 0.2301, 0.4601, -3.627, 0.0], ["S", 0.8524, 0.7048, -3.451, -0.01], ["S", 0.7887, 0.5774, -3.25, -0.01], ["S", 0.4131, 0.8262, -2.703, -0.01], ["S", 0.2011, 0.4022, -2.068, 0.0], ["S", 0.9729, 0.9458, -1.973, -0.01], ["S", 0.045, 0.09, -1.077, 0.01], ["S", 0.2743, 0.5487, -0.681, 0.0], ["S", 0.835, 0.6701, -0.442, -0.02], ["S", 0.6046, 0.2093, -0.311, 0.01], ["S", 0.3954, 0.7907, 0.311, -0.01], ["S", 0.165, 0.3299, 0.442, 0.02], ["S", 0.7257, 0.4513, 0.681, 0.0], ["S", 0.955, 0.91, 1.077, -0.01], ["S", 0.0271, 0.0542, 1.973, 0.01], ["S", 0.7989, 0.5978, 2.068, 0.0], ["S", 0.5869, 0.1738, 2.703, 0.01], ["S", 0.2113, 0.4226, 3.25, 0.01], ["S", 0.1476, 0.2952, 3.451, 0.01], ["S", 0.7699, 0.5399, 3.627, 0.0]], "relaxed_in": "r²SCAN+rVV10"}, "bulk_crystal": {"cell": {"a": 19.456, "b": 3.333, "c": 18.596, "beta": 107.38}, "sites": [["Pt", "2a", 0, 0, 0], ["Nb", "4i", 0.1726, 0, 0.8101], ["Nb", "4i", 0.2267, 0, 0.2789], ["Nb", "4i", 0.3468, 0, 0.558], ["Nb", "4i", 0.4207, 0, 0.0937], ["S", "4i", 0.0189, 0, 0.1306], ["S", "4i", 0.0528, 0, 0.3939], ["S", "4i", 0.0959, 0, 0.5092], ["S", "4i", 0.1212, 0, 0.0081], ["S", "4i", 0.1734, 0, 0.6772], ["S", "4i", 0.245, 0, 0.4281], ["S", "4i", 0.3028, 0, 0.825], ["S", "4i", 0.2929, 0, 0.0874], ["S", "4i", 0.3614, 0, 0.6988], ["S", "4i", 0.427, 0, 0.2294]], "relaxed_in": "r²SCAN+rVV10", "starting_structure": "a guess, made by putting other elements into another crystal's structure, and relaxing or resizing it with learned potentials"}}, "values": {"exfoliation_energy_meV_per_Å2": 21.4, "exfoliation_energy_meV_per_atom": 58, "layer_band_gap_eV": 0.0, "layer_states_at_fermi_level_per_eV_per_atom": 0.21, "layer_work_function_eV": 5.58, "layer_magnetic_order": "antiferromagnetic", "layer_thickness_between_outermost_nuclei_Å": 7.25, "layer_strain_when_freed_percent": {"least": -1.6, "greatest": 0.0}, "layer_spacing_in_the_crystal_Å": 7.37, "shortest_contact_between_layers_Å": 3.22}, "ground_state": {"method": "r²SCAN+rVV10", "program": "dft", "energy_above_hull_meV_per_atom": 0, "magnetic_order": "antiferromagnetic", "kind_of_order_is_decided_in_this_method": false}, "notes_on_the_results": {"notes": ["The remaining notes are on the crystal's structure and ground state.", "The magnetic order is undecided, since the lowest states are too close to rank with confidence. DFT often gives a metal weak moments that the real one lacks, so this one's may not be real."]}, "run_times": {"this_property": ["r²SCAN+rVV10 single point, 5 runs (spin-polarised): from 2.1 min (29 atoms, 51 k-points, cell with vacuum) to 8.9 min (58 atoms, 255 k-points) on 16 vCPUs (AMD EPYC), summing to 27 min.", "r²SCAN+rVV10 relaxation in a fixed cell, 4 runs (29 atoms, 51 k-points, spin-polarised, cell with vacuum): from 3.6 min (5 steps) to 4.8 min (6 steps) on 16 vCPUs (AMD EPYC), summing to 17 min.", "r²SCAN+rVV10 single point with band energies (29 atoms, 51 k-points, bands at 75 k-points, spin-polarised, cell with vacuum): 5.1 min on 16 vCPUs (AMD EPYC).", "Together these used 13 vCPU-hours."]}}